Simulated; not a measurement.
{"formula": "SrRhPdSb2", "space_group": "P4/nmm", "property": "Bader charges", "method": {"name": "r²SCAN, with Bader's analysis of the density", "program": "our DFT code", "known_error": "In our tests on over 100 crystals, our DFT code's and VASP's mean charges of an element differed by 0.01 e in the median, and by about 0.3 e at most, in perchlorates, where our DFT code's match a calculation with all the electrons."}, "notes": ["Sites are numbered by element in the order of the structure's list, and are given only where an element's atoms differ by 0.05 e or more.", "A Bader charge is not an oxidation state: in a salt it's usually smaller, and in an alloy it also counts how the atoms share the space.", "Our own script averages the atoms' charges, and gives any maximum of the density on a bond between two like atoms of a non-metal or metalloid to those atoms.", "Electrons between the atoms, as in an electride, count as an atom's unless the density has a maximum there.", "The values leave out spin–orbit coupling."], "structure": {"origin_choice": 2, "cell": {"a": 4.678, "c": 10.382}, "sites": [["Sr", "2c", 0.25, 0.25, 0.2467], ["Rh", "2c", 0.25, 0.25, 0.6165], ["Pd", "2a", 0.75, 0.25, 0], ["Sb", "2b", 0.75, 0.25, 0.5], ["Sb", "2c", 0.25, 0.25, 0.8685]], "relaxed_in": "r²SCAN", "starting_structure": "a calculated one from the Open Quantum Materials Database"}, "values": {"mean_charges_e": {"Sr": 1.42, "Rh": -0.85, "Pd": -0.57, "Sb": 0.0}, "charges_of_unlike_sites_e": {"Sb1": 0.09, "Sb2": -0.09}, "mean_basin_volumes_Å3": {"Sr": 19.0, "Rh": 22.4, "Pd": 22.0, "Sb": 25.1}}, "ground_state": {"method": "r²SCAN", "program": "our DFT code", "energy_above_hull_meV_per_atom": 0, "magnetic_order": "none"}, "run_times": {"this_property": ["Our DFT code, r²SCAN single point with Bader charges (10 atoms, 384 k-points): 26 s on 4 vCPUs (AMD EPYC)."]}}